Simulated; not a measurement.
{"formula": "Dy2CuB8O16", "space_group": "P2_1/c", "property": "band gap", "method": {"name": "HSE06, without phonons or spin–orbit coupling", "program": "our DFT code", "known_error": "In our tests on nine magnetic oxides of copper, HSE06's gap was always wider than the measured one, by 1.4 eV on average."}, "notes": ["The least direct gap is taken within one spin.", "Real 4f levels can lie within the gap, and absorb light below it.", "Excitations within a partly filled d shell can absorb light far below this gap.", "Coordinates of k are in the reciprocal axes of the conventional cell.", "The remaining notes are on the crystal's structure and ground state.", "Dy is calculated as trivalent, with its 4f electrons held in the core, so their moment and levels are left out. Its PAW file is pslibrary's, regenerated with an added f projector that was set by agreement with VASP.", "r²SCAN can choose the wrong magnetic order, or give one to a crystal that really has none."], "caution": "The crystal's structure or ground state is in some doubt; see the notes after the results.", "structure": {"cell": {"a": 10.203, "b": 8.424, "c": 6.149, "beta": 90.28}, "sites": [["Dy", "4e", 0.3179, 0.0057, 0.0042], ["Cu", "2a", 0, 0, 0], ["B", "4e", 0.1187, 0.1915, 0.3835], ["B", "4e", 0.126, 0.6938, 0.1208], ["B", "4e", 0.3061, 0.0031, 0.505], ["B", "4e", 0.5, 0.6825, 0.8855], ["O", "4e", 0.0039, 0.6252, 0.1494], ["O", "4e", 0.1366, 0.156, 0.9383], ["O", "4e", 0.1416, 0.6537, 0.5652], ["O", "4e", 0.2254, 0.0922, 0.3508], ["O", "4e", 0.2339, 0.5962, 0.157], ["O", "4e", 0.3794, 0.1098, 0.6526], ["O", "4e", 0.3894, 0.5887, 0.8563], ["O", "4e", 0.4938, 0.6628, 0.4365]], "relaxed_in": "r²SCAN", "starting_structure": "a measured one from the Crystallography Open Database"}, "values": {"band_gap_eV": 4.58, "gap_type": "between opposite spins", "valence_top_at": "Γ", "conduction_bottom_at": "zone-boundary point k = (0.5, 0.5, 0)", "least_direct_gap_eV": 4.69, "least_direct_gap_at": "zone-boundary point k = (0.5, 0, 0)", "sizes_of_the_largest_moments_within_atomic_spheres_μB": {"Cu": 0.78}}, "ground_state": {"method": "r²SCAN", "program": "our DFT code", "energy_above_hull_meV_per_atom": 23, "band_gap_eV": 1.82, "magnetic_order_without_4f_moments": "ferromagnetic", "kind_of_order_is_decided_in_this_method": false}, "notes_on_the_results": {"notes": ["The valence top is in the majority spin, and the conduction bottom in the other.", "The remaining notes are on the crystal's structure and ground state.", "The magnetic order is undecided, since the lowest states are too close to rank with confidence.", "The gap depends on the order: in r²SCAN and on the same k-points, another state, with opposed spins and no net moment, has a gap that is 0.08 eV wider."]}, "run_times": {"this_property": ["Our DFT code, HSE06 single point with band energies (54 atoms, 18 k-points, bands at 6 k-points, spin-polarised): 13 min on 32 vCPUs (Intel Xeon)."]}}